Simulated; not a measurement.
{"material": "amorphous SiO₂/largely crystalline HfO₂ with an oxide layer of 50% Ca and 50% Ga", "family": "dipole layers between amorphous silica and largely crystalline hafnia", "design": {"dopant": "Ca", "codopant": "Ga", "share": 50}, "added_cations_1e14_per_cm2": {"Ca": 3.63, "Ga": 3.63}, "method": "Learned potentials made this structure. NEP89 quenched the two films, and PET-MAD relaxed them, and then, with every mass set to 25 u, melted the middle of the stack at 5000 K, held it at 3200 K for 4.5 ps, cooled it to 1400 K in 9 ps and then to 100 K, and relaxed it. r²SCAN at 500 eV (PAW, Γ point, dipole correction) then relaxed it for up to 12 steps, towards 0.12 eV/Å. Atoms tagged 0 stayed where the potentials put them, and those tagged 2 moved as one body. The undoped stacks' and crystalline oxides' values were calculated beforehand in the DFT code, with the same PAW files. A threshold shift is the vacuum step of a blank, which is the same stack with a layer of HfO₂, less this stack's.", "check_against_measurements": "This method missed its check: for six elements, differences between mean shifts were 0.32 V off, where 0.25 was allowed and predicting no change gives 0.44. That supports a large change's direction, and not its size. The other quantities are unchecked. No measured shift was compared for Ca. No measured shift was compared for Ga.", "limits": "There is no silicon channel, gate metal or fixed charge, and the layer was put at the interface by hand. The potentials have no explicit long-range electrostatics. PET-MAD's energies favour large dipoles more than r²SCAN's do, so it probably exaggerates differences between layers. The slab's free faces can set its gap. The melt's height is fixed by an assumed volume for each oxide, which the added thickness mostly repeats.", "note": "This is one small glass. Its step scatters from glass to glass by 0.6 to 1.2 V, depending on the layer, so only the mean of many is a prediction. A state's shares are as the DFT code divides it among the atoms, and another division would give other shares.", "zero_of_the_shifts": "The blank only adds HfO₂ to HfO₂, which should shift nothing, yet its vacuum step lies 0.26 ± 0.05 V from that of the stack with no layer, for an unknown cause. So the zero of these shifts is unsure by about that much, and those from the blank were mostly more negative than the measured ones.", "threshold_shift_of_all_cells_V": {"mean": -0.454, "standard_error": 0.081, "cells": 127, "mean_from_the_stack_with_no_layer": -0.193}, "r2SCAN": {"vacuum_step_hafnia_less_silica_eV": -2.305, "slab_gap_eV": 3.299, "highest_filled_state_shares": {"O": 0.95, "Si": 0.04, "Hf": 0.0, "Ga": 0.0, "Ca": 0.01}, "lowest_empty_state_shares": {"O": 0.4, "Si": 0.0, "Hf": 0.59, "Ga": 0.01, "Ca": 0.0}, "threshold_shift_V": 1.354, "largest_force_left_eV_per_angstrom": 0.625, "dopants": {"Ca": {"effective_coordination_number": 5.06, "oxygen_bond_angstrom": 2.37, "share_of_its_oxygens_on_Si": 0.57, "share_of_its_oxygens_on_Hf": 0.48}, "Ga": {"effective_coordination_number": 4.2, "oxygen_bond_angstrom": 1.882, "share_of_its_oxygens_on_Si": 0.56, "share_of_its_oxygens_on_Hf": 0.5}}, "Si_O_Si_bridges": 42, "oxygens_on_one_Si": 13, "O_O_bonds": 0}, "structure_from_the_learned_potentials": {"cell_angstrom": [10.5, 10.5, 29.0], "elements": "O O O O Si O O Si O O O Si O O Si O O Si O O O O O O O O O O Si O Si O Si O O Si O Si O O O O Si O Si O O Si O O Si Si Si O O Si O O O O O Si Si O Si Si O Si Si Si O O O O O O O O O O Hf Hf Hf Hf Hf O Hf O O Hf Hf O O O O O O O O Hf O O O Hf Hf O Hf O O Hf Hf O Hf O O Hf O O O O O O Hf O O Hf Hf Hf O O Hf Hf Hf O Hf O O O O O O O O O Ga O Ga Ca O O O O O Ga Ga Ca Ca O O Ca O O", "tags": "010000101011000010001100101101100111011101101010101010001111111000110110212121212221211122121222221122121221111222212111122112112111222211111221111111111111111111", "positions_angstrom": [[1.927, 1.31, 7.878], [0.924, 0.152, 17.691], [3.949, 4.829, 6.107], [0.362, 1.265, 5.757], [1.901, 1.433, 6.245], [4.692, 8.739, 5.622], [6.224, 0.928, 14.854], [2.369, 4.428, 6.236], [5.57, 3.831, 15.279], [0.579, 6.617, 7.68], [7.825, 8.94, 10.444], [5.036, 5.026, 11.858], [9.398, 4.539, 7.458], [5.057, 4.369, 8.307], [8.849, 8.543, 6.302], [2.846, 0.21, 5.73], [9.667, 6.062, 15.893], [0.757, 1.27, 8.994], [10.086, 7.746, 5.581], [2.122, 8.178, 6.102], [7.949, 1.787, 12.91], [9.754, 3.868, 11.975], [7.41, 8.107, 5.669], [7.438, 3.297, 8.683], [5.481, 2.428, 10.073], [5.612, 6.641, 6.916], [4.812, 8.006, 9.85], [10.341, 8.24, 10.128], [5.364, 5.053, 6.876], [10.376, 2.507, 14.737], [2.896, 2.858, 12.137], [6.166, 9.104, 7.741], [8.04, 3.655, 7.206], [1.868, 3.955, 11.556], [0.176, 5.002, 9.806], [8.851, 7.948, 9.505], [9.86, 1.13, 8.19], [1.362, 1.747, 14.721], [3.273, 1.614, 11.154], [0.485, 2.444, 10.036], [2.357, 2.89, 5.683], [0.872, 9.478, 12.273], [7.286, 8.53, 11.939], [6.804, 4.389, 6.395], [6.605, 4.789, 14.506], [1.598, 4.3, 7.692], [7.367, 9.79, 13.087], [5.981, 8.136, 6.433], [5.519, 0.926, 12.263], [1.528, 5.65, 5.482], [4.816, 1.198, 10.83], [9.491, 1.085, 6.602], [6.047, 3.725, 9.388], [8.904, 10.156, 6.151], [3.611, 9.394, 7.928], [0.962, 7.053, 6.163], [4.262, 3.697, 12.336], [1.126, 10.451, 9.842], [8.345, 6.468, 9.706], [2.497, 8.217, 10.65], [6.091, 4.812, 10.604], [6.752, 0.807, 13.304], [4.027, 7.89, 11.346], [8.875, 8.168, 7.876], [4.966, 9.235, 8.82], [0.256, 5.11, 8.196], [4.021, 6.239, 11.67], [0.438, 3.808, 10.854], [3.306, 9.262, 6.329], [1.121, 9.071, 10.712], [5.023, 0.012, 9.802], [8.444, 2.309, 6.382], [2.598, 6.61, 23.456], [9.093, 8.841, 15.902], [2.594, 1.36, 23.459], [2.682, 0.341, 19.812], [6.096, 9.05, 23.515], [6.133, 5.315, 19.888], [4.343, 1.4, 21.505], [2.647, 5.402, 15.719], [9.597, 5.238, 21.985], [4.346, 2.653, 23.089], [0.847, 7.902, 23.086], [7.982, 7.112, 16.309], [7.845, 7.903, 23.086], [3.493, 7.882, 18.339], [0.81, 4.468, 19.36], [9.628, 0.168, 19.768], [7.845, 1.402, 21.504], [0.846, 2.652, 23.087], [0.889, 1.268, 19.36], [2.597, 9.05, 23.518], [0.912, 8.126, 17.354], [0.848, 4.124, 21.698], [0.842, 1.401, 21.503], [2.597, 3.801, 23.516], [9.595, 6.607, 23.457], [7.843, 6.652, 21.502], [2.144, 2.875, 18.944], [1.078, 6.641, 15.944], [6.094, 6.609, 23.456], [9.596, 3.798, 23.51], [8.544, 7.923, 18.288], [2.599, 10.488, 21.99], [9.739, 9.439, 17.632], [6.096, 1.36, 23.459], [6.096, 5.239, 21.986], [0.955, 4.772, 17.464], [2.116, 2.341, 16.033], [7.796, 6.465, 19.445], [2.664, 9.353, 17.332], [7.846, 9.375, 21.699], [6.096, 10.489, 21.989], [9.597, 9.047, 23.51], [6.097, 3.8, 23.513], [7.924, 1.594, 19.255], [4.344, 6.65, 21.5], [6.39, 8.456, 16.442], [6.072, 7.749, 19.331], [9.848, 2.721, 19.032], [7.343, 2.744, 17.341], [4.346, 4.123, 21.699], [4.346, 7.901, 23.087], [7.526, 5.476, 17.676], [1.206, 0.141, 14.66], [7.847, 2.653, 23.087], [6.208, 9.345, 18.154], [4.466, 1.398, 19.271], [4.346, 9.373, 21.7], [2.533, 5.435, 19.867], [2.915, 3.903, 16.953], [4.308, 6.451, 19.35], [9.598, 10.488, 21.987], [0.85, 9.375, 21.7], [2.597, 5.238, 21.986], [7.846, 4.125, 21.698], [6.125, 0.227, 19.823], [4.503, 4.993, 17.938], [7.89, 0.086, 17.883], [9.55, 5.402, 19.842], [6.632, 6.293, 15.105], [9.596, 1.356, 23.459], [0.845, 6.649, 21.502], [0.998, 7.717, 14.349], [2.084, 9.139, 13.755], [6.145, 2.678, 19.546], [5.954, 2.232, 16.098], [8.203, 5.564, 11.571], [5.769, 8.021, 12.101], [4.577, 2.456, 17.414], [2.263, 2.255, 13.472], [8.108, 4.133, 14.519], [8.334, 7.525, 12.655], [9.143, 2.979, 13.47], [6.136, 4.086, 18.258], [9.298, 3.88, 16.574], [5.183, 8.248, 14.44], [3.622, 8.667, 12.837], [4.486, 10.377, 17.856], [9.692, 9.046, 13.678], [6.218, 5.144, 12.973], [3.168, 8.913, 15.544]]}, "structure_after_r2SCAN": {"cell_angstrom": [10.5, 10.5, 29.0], "elements": "O O O O Si O O Si O O O Si O O Si O O Si O O O O O O O O O O Si O Si O Si O O Si O Si O O O O Si O Si O O Si O O Si Si Si O O Si O O O O O Si Si O Si Si O Si Si Si O O O O O O O O O O Hf Hf Hf Hf Hf O Hf O O Hf Hf O O O O O O O O Hf O O O Hf Hf O Hf O O Hf Hf O Hf O O Hf O O O O O O Hf O O Hf Hf Hf O O Hf Hf Hf O Hf O O O O O O O O O Ga O Ga Ca O O O O O Ga Ga Ca Ca O O Ca O O", "tags": "010000101011000010001100101101100111011101101010101010001111111000110110212121212221211122121222221122121221111222212111122112112111222211111221111111111111111111", "positions_angstrom": [[1.927, 1.31, 7.878], [1.51, 0.265, 17.456], [3.949, 4.829, 6.107], [0.362, 1.265, 5.757], [1.901, 1.433, 6.245], [4.692, 8.739, 5.622], [6.608, 0.986, 14.727], [2.369, 4.428, 6.236], [5.818, 3.85, 15.211], [0.579, 6.617, 7.68], [7.918, 8.893, 10.436], [5.177, 5.031, 11.889], [9.398, 4.539, 7.458], [5.057, 4.369, 8.307], [8.849, 8.543, 6.302], [2.846, 0.21, 5.73], [10.372, 6.175, 15.746], [0.757, 1.27, 8.994], [10.086, 7.746, 5.581], [2.122, 8.178, 6.102], [8.681, 1.323, 13.032], [10.186, 3.853, 12.096], [7.41, 8.107, 5.669], [7.438, 3.297, 8.683], [5.353, 2.424, 9.936], [5.612, 6.641, 6.916], [4.836, 7.966, 9.809], [10.419, 8.21, 10.139], [5.364, 5.053, 6.876], [10.751, 2.412, 14.908], [3.1, 2.869, 12.016], [6.166, 9.104, 7.741], [8.04, 3.655, 7.206], [2.271, 3.851, 11.026], [0.18, 4.944, 9.812], [8.923, 7.92, 9.488], [9.86, 1.13, 8.19], [1.813, 1.885, 14.639], [3.586, 1.443, 11.44], [0.472, 2.362, 10.097], [2.357, 2.89, 5.683], [1.008, 9.695, 12.129], [7.401, 8.373, 11.896], [6.804, 4.389, 6.395], [6.946, 4.738, 14.423], [1.598, 4.3, 7.692], [7.448, 9.606, 13.05], [5.981, 8.136, 6.433], [6.135, 1.144, 12.085], [1.528, 5.65, 5.482], [5.08, 1.171, 10.862], [9.491, 1.085, 6.602], [6.043, 3.715, 9.365], [8.904, 10.156, 6.151], [3.611, 9.394, 7.928], [0.962, 7.053, 6.163], [4.419, 3.706, 12.429], [1.204, 10.398, 9.711], [8.437, 6.433, 9.684], [2.562, 8.175, 10.722], [6.193, 4.742, 10.622], [7.195, 0.705, 13.238], [4.156, 7.845, 11.329], [8.875, 8.168, 7.876], [4.966, 9.235, 8.82], [0.256, 5.11, 8.196], [4.099, 6.201, 11.709], [0.676, 3.762, 10.802], [3.306, 9.262, 6.329], [1.217, 9.071, 10.621], [5.162, -0.066, 9.876], [8.444, 2.309, 6.382], [3.286, 6.632, 23.232], [9.628, 8.93, 15.66], [3.282, 1.383, 23.234], [3.307, 0.35, 19.542], [6.784, 9.072, 23.29], [6.848, 5.357, 19.688], [5.031, 1.422, 21.28], [3.462, 5.667, 15.119], [10.285, 5.261, 21.76], [5.034, 2.676, 22.864], [1.535, 7.924, 22.862], [8.611, 7.126, 16.076], [8.533, 7.925, 22.862], [3.948, 7.976, 18.484], [1.625, 4.633, 19.049], [10.236, 0.211, 19.57], [8.533, 1.425, 21.279], [1.534, 2.674, 22.863], [1.479, 1.357, 19.143], [3.285, 9.073, 23.294], [1.403, 8.194, 17.286], [1.536, 4.146, 21.474], [1.53, 1.424, 21.278], [3.284, 3.824, 23.292], [10.283, 6.629, 23.232], [8.531, 6.675, 21.277], [2.65, 2.937, 18.902], [1.861, 6.92, 15.68], [6.782, 6.632, 23.232], [10.284, 3.82, 23.285], [9.088, 8.038, 18.039], [3.286, 10.511, 21.765], [10.328, 9.54, 17.362], [6.784, 1.383, 23.234], [6.784, 5.261, 21.761], [1.997, 5.042, 17.18], [2.778, 2.62, 15.7], [8.512, 6.517, 19.213], [3.197, 9.381, 17.369], [8.534, 9.398, 21.474], [6.784, 10.512, 21.764], [10.285, 9.069, 23.285], [6.785, 3.823, 23.289], [8.58, 1.648, 19.037], [5.032, 6.673, 21.275], [6.933, 8.436, 16.192], [6.719, 7.774, 19.073], [10.37, 2.735, 18.679], [7.875, 2.846, 17.093], [5.034, 4.146, 21.475], [5.034, 7.923, 22.862], [8.223, 5.519, 17.483], [2.004, 0.299, 14.569], [8.534, 2.676, 22.863], [6.907, 9.372, 17.885], [5.121, 1.374, 19.054], [5.034, 9.396, 21.475], [3.287, 5.467, 19.692], [3.824, 4.195, 16.34], [5.007, 6.53, 19.162], [10.286, 10.511, 21.762], [1.538, 9.397, 21.476], [3.284, 5.261, 21.762], [8.534, 4.148, 21.473], [6.784, 0.226, 19.6], [5.208, 5.135, 17.671], [8.508, 0.198, 17.61], [10.26, 5.455, 19.589], [7.154, 6.179, 15.075], [10.284, 1.379, 23.235], [1.533, 6.672, 21.278], [1.33, 7.925, 14.11], [2.312, 9.354, 13.428], [6.798, 2.71, 19.36], [6.454, 2.239, 15.992], [8.478, 5.42, 11.496], [5.918, 7.799, 12.029], [5.116, 2.467, 17.302], [2.084, 2.556, 13.192], [8.365, 3.944, 14.34], [8.507, 7.398, 12.578], [9.6, 2.795, 13.488], [6.781, 4.141, 18.097], [9.871, 3.989, 16.464], [5.345, 7.836, 14.452], [3.907, 8.769, 12.76], [5.142, 10.343, 17.614], [9.839, 9.043, 13.406], [6.393, 5.179, 12.97], [3.485, 8.503, 15.704]]}, "run_times": ["melt and quench of 2 cells with the learned potential PET-MAD, 64 runs (162 atoms): 1,924 to 5,153 s each on 4 vCPUs (AMD EPYC, Intel Xeon).", "r²SCAN relaxation, 127 runs (162 atoms): 104 to 951 s each on 16 vCPUs (AMD EPYC, Intel Xeon).", "HSE06 single point, 4 runs (162 atoms): 453 to 1,264 s each on 16 vCPUs (AMD EPYC, Intel Xeon)."]}